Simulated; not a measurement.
{"formula": "Bi3InO7", "space_group": "C222_1", "property": "second-order optical susceptibility", "method": {"name": "r²SCAN perturbation theory to third order, for the electrons at low frequency with the ions held", "program": "The DFT code, with our own scripts for the figures over directions", "known_error": "The error of these figures isn't known, since our tests against measurement counted no such run."}, "notes": ["The response has local fields but no excitons, and keeps r²SCAN's own gap, which is about 0.3 eV on its k-mesh, though a mesh can miss the band edges.", "The values leave out spin–orbit coupling.", "The remaining notes are on the crystal's structure and ground state.", "The gap of an oxide of Zn, Cd, In or tetravalent Sn in r²SCAN is often half the real one."], "caution": "Some of these results are doubtful; see the notes after them.", "values": {"powder_d_pm_per_V": null, "largest_d_with_pump_and_harmonic_polarised_alike_pm_per_V": null}, "structure": {"cell": {"a": 7.806, "b": 10.663, "c": 7.648}, "sites": [["Bi", "4a", 0.0421, 0, 0], ["Bi", "8c", 0.231, 0.2653, 0.765], ["In", "4a", 0.5083, 0, 0], ["O", "4b", 0, 0.1488, 0.25], ["O", "4b", 0, 0.5913, 0.25], ["O", "4b", 0, 0.8502, 0.25], ["O", "8c", 0.1988, 0.357, 0.04], ["O", "8c", 0.2182, 0.3849, 0.4471]], "relaxed_in": "r²SCAN", "starting_structure": "a calculated one from the Alexandria database"}, "ground_state": {"method": "r²SCAN", "program": "dft", "energy_above_hull_meV_per_atom": 87, "magnetic_order": "none"}, "notes_on_the_results": {"notes": ["This run failed a check, so its figures are only in these notes, as calculated, and aren't given as values. In r²SCAN the gap is only 0.22 eV, under our limit of 0.3 eV, below which a response of third order may be far off. In r²SCAN the least direct gap is only 0.32 eV, under our limit of 0.7 eV, below which a response of third order depends strongly on the gap, and may not be converged.", "d = χ⁽²⁾/2 in pm/V, with x, y and z along a, b and c: d₁₄ = +681, and symmetry gives the rest.", "Kurtz and Perry's root mean square over orientations, as for a powder, is 575 pm/V. With the pump and its harmonic polarised alike, d reaches 786 pm/V, at θ = 55° from z and φ = 45° from x.", "The electrons' refractive index at low frequency is 7.157 for light polarised along a, 2.920 along b and 4.223 along c. Miller's ratio, the powder's d over the cube of the mean susceptibility of 24.9, is 0.037 pm/V. The run bounds its own numerical error at 0.01 pm/V in an entry of d.", "A vibration at Γ is imaginary, at 482i cm⁻¹, so in r²SCAN the crystal would distort, unless zero-point motion or heat holds it. The values are for the structure as it stands.", "The remaining notes are on the crystal's structure and ground state.", "The crystal lies 87 meV per atom above another structure of this formula, one from our own calculations in space group Ima2."]}, "run_times": {"this_property": ["r²SCAN DFPT Raman tensors and χ⁽²⁾ with their ground state (22 atoms, 48 k-points, 294-point k-mesh for the density and further k-points of its own for the field's response): 2.5 h on 16 vCPUs (Intel Xeon)."]}}